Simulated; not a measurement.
{"formula": "C2H7B7ClIP2", "space_group": "P2_1/c", "property": "electric field gradients and quadrupole couplings", "method": {"name": "r²SCAN+rVV10", "program": "dft", "known_error": "In our tests on 74 crystals, 83 quadrupole couplings of various elements lay typically 10% from the measured ones, and within 25% four times in five, though small ones can be far off."}, "notes": ["The gradients are for atoms at rest. Vzz is the tensor's principal value of largest size. A coupling is the size of eQVzz/h, for the isotope's tabulated quadrupole moment Q (Stone, IAEA, INDC(NDS)-0833, 2021). A site's number counts its element's sites in the structure's order.", "Spin–orbit coupling is left out, which can move the gradients at and beside I. In our tests it moved some heavy elements' by next to nothing, and Bi's in Bi₂Se₃ by over half.", "Our tests had no ²H. Where water or a CH₃, NH₃ or NH₄ group turns, a measured coupling is an average, and can be far smaller.", "The remaining notes are on the crystal's structure and ground state.", "In a crystal of molecules, the gap in r²SCAN+rVV10 was typically 35 to 45% narrower than by G₀W₀ in our tests."], "values": {"sites": {"C1": {"Vzz_1e21_V_per_m2": -2.36, "asymmetry": 0.54}, "C2": {"Vzz_1e21_V_per_m2": -2.34, "asymmetry": 0.58}, "H1": {"Vzz_1e21_V_per_m2": 2.0, "asymmetry": 0.01, "isotope": "2H", "quadrupole_coupling_size_MHz": 0.138, "highest_NQR_line_MHz": 0.104}, "H2": {"Vzz_1e21_V_per_m2": 2.03, "asymmetry": 0.02, "isotope": "2H", "quadrupole_coupling_size_MHz": 0.14, "highest_NQR_line_MHz": 0.106}, "H3": {"Vzz_1e21_V_per_m2": 2.81, "asymmetry": 0.05, "isotope": "2H", "quadrupole_coupling_size_MHz": 0.194, "highest_NQR_line_MHz": 0.148}, "H4": {"Vzz_1e21_V_per_m2": 2.8, "asymmetry": 0.05, "isotope": "2H", "quadrupole_coupling_size_MHz": 0.193, "highest_NQR_line_MHz": 0.147}, "H5": {"Vzz_1e21_V_per_m2": 2.03, "asymmetry": 0.0, "isotope": "2H", "quadrupole_coupling_size_MHz": 0.14, "highest_NQR_line_MHz": 0.105}, "H6": {"Vzz_1e21_V_per_m2": 2.05, "asymmetry": 0.0, "isotope": "2H", "quadrupole_coupling_size_MHz": 0.141, "highest_NQR_line_MHz": 0.106}, "H7": {"Vzz_1e21_V_per_m2": 2.02, "asymmetry": 0.01, "isotope": "2H", "quadrupole_coupling_size_MHz": 0.139, "highest_NQR_line_MHz": 0.105}, "B1": {"Vzz_1e21_V_per_m2": 0.81, "asymmetry": 0.09, "isotope": "11B", "quadrupole_coupling_size_MHz": 0.795, "highest_NQR_line_MHz": 0.398}, "B2": {"Vzz_1e21_V_per_m2": -1.52, "asymmetry": 0.71, "isotope": "11B", "quadrupole_coupling_size_MHz": 1.49, "highest_NQR_line_MHz": 0.806}, "B3": {"Vzz_1e21_V_per_m2": -1.57, "asymmetry": 0.67, "isotope": "11B", "quadrupole_coupling_size_MHz": 1.54, "highest_NQR_line_MHz": 0.828}, "B4": {"Vzz_1e21_V_per_m2": -1.73, "asymmetry": 0.2, "isotope": "11B", "quadrupole_coupling_size_MHz": 1.7, "highest_NQR_line_MHz": 0.855}, "B5": {"Vzz_1e21_V_per_m2": -1.27, "asymmetry": 0.18, "isotope": "11B", "quadrupole_coupling_size_MHz": 1.25, "highest_NQR_line_MHz": 0.627}, "B6": {"Vzz_1e21_V_per_m2": -1.75, "asymmetry": 0.22, "isotope": "11B", "quadrupole_coupling_size_MHz": 1.72, "highest_NQR_line_MHz": 0.866}, "B7": {"Vzz_1e21_V_per_m2": 0.61, "asymmetry": 0.55, "isotope": "11B", "quadrupole_coupling_size_MHz": 0.595, "highest_NQR_line_MHz": 0.312}, "P1": {"Vzz_1e21_V_per_m2": -9.34, "asymmetry": 0.69}, "P2": {"Vzz_1e21_V_per_m2": -9.35, "asymmetry": 0.7}, "I": {"Vzz_1e21_V_per_m2": 73.1, "asymmetry": 0.04, "isotope": "127I", "quadrupole_coupling_size_MHz": 1216, "highest_NQR_line_MHz": 365}, "Cl": {"Vzz_1e21_V_per_m2": 24.3, "asymmetry": 0.06, "Vzz_axis": "towards a neighbouring B", "isotope": "35Cl", "quadrupole_coupling_size_MHz": 47.9, "highest_NQR_line_MHz": 24.0}}}, "structure": {"cell": {"a": 11.811, "b": 7.394, "c": 13.125, "beta": 114.65}, "sites": [["C", "4e", 0.155, 0.0588, 0.2484], ["C", "4e", 0.1939, 0.185, 0.6224], ["H", "4e", 0.0657, 0.2311, 0.8454], ["H", "4e", 0.1096, 0.5682, 0.1971], ["H", "4e", 0.0991, 0.5494, 0.7595], ["H", "4e", 0.1644, 0.1115, 0.5439], ["H", "4e", 0.299, 0.0608, 0.4576], ["H", "4e", 0.3255, 0.035, 0.9294], ["H", "4e", 0.3708, 0.5387, 0.2226], ["B", "4e", 0.094, 0.2147, 0.1563], ["B", "4e", 0.1358, 0.2395, 0.8021], ["B", "4e", 0.1607, 0.0737, 0.7205], ["B", "4e", 0.2738, 0.1336, 0.3705], ["B", "4e", 0.2842, 0.1323, 0.8509], ["B", "4e", 0.3157, 0.0883, 0.7333], ["B", "4e", 0.3916, 0.2253, 0.3289], ["P", "4e", 0.3093, 0.5255, 0.7604], ["P", "4e", 0.3413, 0.1855, 0.1561], ["I", "4e", 0.1021, 0.7069, 0.4624], ["Cl", "4e", 0.4477, 0.7347, 0.0763]], "relaxed_in": "r²SCAN+rVV10", "starting_structure": "a measured one from the Crystallography Open Database"}, "ground_state": {"method": "r²SCAN+rVV10", "program": "dft", "energy_above_hull_meV_per_atom": 207, "magnetic_order": "none"}, "notes_on_the_results": {"notes": ["Among the atoms of Cl, Vzz lies along 2 different directions.", "By Löwdin's projections, Cl's p orbital along the axis of Vzz holds 1.45 electrons, and the two across it 1.91 each on average. These counts move charge from anions to cations, so they compare only between sites with like neighbours, and to about 0.03 electron. In our tests such counts followed large changes of a gradient, but not always those of about 10%."]}, "run_times": {"this_property": ["r²SCAN+rVV10 single point with electric field gradients (80 atoms, 40 k-points): 22 s on 16 vCPUs (AMD EPYC).", "r²SCAN+rVV10 single point (80 atoms, 40 k-points): 48 s on 16 vCPUs (Intel Xeon).", "Together these used 19 vCPU-minutes."]}}